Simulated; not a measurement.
{"formula": "KNa2P3O9", "space_group": "P-1", "property": "point defect", "of": {"defect": "Mg on Na's site", "site": ["Na", "2i", 0.2274, 0.9273, 0.8294]}, "method": {"name": "HSE06 supercell at one k-point, with the atoms held where r²SCAN left them after a search in PBEsol, and corrected for its size", "program": "VASP 6.6.1, with our DFT code for the band gap and the permittivities, and pydefect 0.10.1 for the correction"}, "notes": ["Charges from +1 to −1 were calculated, in a supercell of 90 atoms whose images lie 10.8 Å apart. There, at one mean-value k-point, away from Γ, VASP relaxed twelve defect structures with PBEsol, and then, with r²SCAN, the best at each charge that the defect held. A relaxation stops, often at its first step in the second functional, once it is predicted to gain under 4 meV more in the first or 8 meV in the second, and that gain is counted. One that runs out of steps may have up to 50 meV left. The size correction (after Kumagai and Oba) uses a static permittivity of 5.4 to 6.7 by axis. Of two sites it is on the one that is lowest at a charge of +1, by 0.18 eV in PBEsol. Its other charges were started only there, and on another site its levels may differ.", "This Mg has its usual valence at a charge of +1, so at −1 the last electrons may be trapped on the host's atoms beside it, or lie in its own 3s shell. Only the nearest neighbours are listed, so longer bonds may be left out.", "The remaining notes are on the crystal's structure and ground state.", "The gap in r²SCAN is typically 20 to 30% too narrow, by our tests."], "caution": "Some of these results are doubtful; see the notes after them.", "values": {"host_band_gap_eV": 7.16, "stable_charges": null, "transition_levels": [{"charges": "+1/-1", "above_valence_band_eV": null, "below_conduction_band_eV": null}]}, "structure": {"cell": {"a": 6.728, "b": 6.878, "c": 9.449, "alpha": 86.91, "beta": 70.04, "gamma": 75.55}, "sites": [["K", "2i", 0.1588, 0.4648, 0.1628], ["Na", "2i", 0.2274, 0.9273, 0.8294], ["Na", "2i", 0.2851, 0.2166, 0.4869], ["P", "2i", 0.237, 0.7448, 0.4763], ["P", "2i", 0.2931, 0.9547, 0.1942], ["P", "2i", 0.3746, 0.3877, 0.7811], ["O", "2i", 0.0623, 0.6496, 0.5671], ["O", "2i", 0.1492, 0.8723, 0.3503], ["O", "2i", 0.1576, 0.0042, 0.0963], ["O", "2i", 0.248, 0.2659, 0.7386], ["O", "2i", 0.2583, 0.5785, 0.8697], ["O", "2i", 0.3326, 0.867, 0.548], ["O", "2i", 0.3943, 0.1067, 0.2294], ["O", "2i", 0.4317, 0.5682, 0.3662], ["O", "2i", 0.479, 0.7483, 0.1264]], "relaxed_in": "r²SCAN", "starting_structure": "a measured one from the Crystallography Open Database"}, "ground_state": {"method": "r²SCAN", "program": "our DFT code", "energy_above_hull_meV_per_atom": 1, "magnetic_order": "none"}, "notes_on_the_results": {"notes": ["VASP then ran HSE06 on three of the defect's structures and on the perfect cell, with the atoms held. Those are the states that were stable in r²SCAN or might become so, and the hybrid hasn't tested any other charge. The valence-band top is the perfect cell's highest level, moved by r²SCAN's step from its k-point to the true top, and the gap of 7.2 eV is HSE06's by our DFT code.", "The study in r²SCAN has these doubts. At a charge of −1, but for the move of the conduction-band bottom to HSE06's, electrons are bound hardly more deeply than in the perfect crystal, if at all, and may lie on the host. So that charge isn't counted. Whether a charge more negative than +1 is stable isn't known, since that turns on an energy that this method can't give. The hybrid ran only on its structures, so a level beside a charge of −1 isn't settled here either.", "As the Fermi level rises through the gap, the defect's charge seems to go from +1 to −1. (+1/−1) isn't settled, and came out 5.50 eV above the valence-band top and 1.66 eV below the conduction-band bottom. It takes more than one electron at once (negative U), and there the charge 0 lies 0.83 eV higher.", "Counting from the valence-band top, the study from r²SCAN's energies, in the same gap, has (+1/−1) at 5.40 eV. Not all of that study's levels are settled.", "At a charge of +1, it has 6 O at 2.10 to 2.26 Å, where Na had 6 O at 2.36 to 2.54 Å. At a charge of −1, it has 6 O at 1.94 to 2.29 Å, where Na had 6 O at 2.36 to 2.54 Å, and 3 O atoms have moved 0.9 to 1.1 Å off their sites.", "At a charge of −1 the extra electrons spread widely from each of the search's usual starting structures that settled in PBEsol, whose conduction band lies too low. So four distorted starting structures were relaxed again at a k-point where that band lies 0.85 eV higher. The lowest structure that kept those electrons localised was relaxed in r²SCAN at the usual k-point, and kept them there too.", "HSE06 often makes so wide a gap too narrow, by a few tenths of an eV or, in the widest, by over 2 eV, so levels may lie further from one edge or both than is given, and one just inside the true gap may be missed."], "on_the_method": {"known_error": "Twenty donors' levels were 0.13 eV from measured ones on average, but the eight deeper than 0.1 eV were 0.3 off and the worst 1.2."}}, "run_times": {"this_property": ["Our DFT code, r²SCAN single point (30 atoms, 24 k-points): 23 s on 4 vCPUs (AMD EPYC).", "Our DFT code, HSE06 single point with band energies (30 atoms, 18 k-points, bands at 3 k-points): 2.1 min on 16 vCPUs (AMD EPYC).", "Our DFT code, r²SCAN single point with band energies (30 atoms, 60 k-points, bands at 4 k-points): 13 s on 16 vCPUs (AMD EPYC).", "Our DFT code, r²SCAN DFPT Γ-point phonons, permittivity and Born charges with their ground state (30 atoms, 24 k-points, further k-points of its own for the field's response): 87 s on 16 vCPUs (AMD EPYC).", "pydefect, finite-size charge corrections, 14 runs: 2 to 3 s each on 4 vCPUs, summing to 33 s.", "Its runs, timed or not, include those on the perfect crystal, and the semilocal search for the defect's structures."]}}